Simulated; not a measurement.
{"formula": "Cs2MgMnF6", "space_group": "R3m", "property": "magnetic ground state among collinear orders", "method": {"name": "r²SCAN+U (U = 1.7 eV on Mn)", "program": "dft", "known_error": "On oxides and halides with a U in our tests, it told rightly whether a magnet has a net moment or is an antiferromagnet in 158 of 184, missed measured ordered moments by 0.3 μB on average, and gave an order to 10 of 11 that really have none. Its competing phases and elements may have used any of our builds. Put on one zero, their energies agreed within 0.13 meV per atom in nine of ten, but about one magnetic run in fifty ended in another state."}, "notes": ["The moments are spins alone, and a site's is that within a sphere whose radius is about 0.4 of its atom's shortest bond.", "A label such as Mn1 counts that element's sites, in the structure's order.", "In our tests on five chlorides and bromides, the gap in r²SCAN with a U was up to 1.5 eV too narrow. We have tested no fluoride, whose gap may be several eV too narrow."], "caution": "Some of these results are doubtful; see the notes after them.", "structure": {"cell": {"a": 6.207, "c": 29.868}, "sites": [["Cs", "3a", 0, 0, 0], ["Cs", "3a", 0, 0, 0.1531], ["Cs", "3a", 0, 0, 0.4133], ["Cs", "3a", 0, 0, 0.5679], ["Mg", "3a", 0, 0, 0.6915], ["Mg", "3a", 0, 0, 0.7827], ["Mn", "3a", 0, 0, 0.2864], ["Mn", "3a", 0, 0, 0.8772], ["F", "9b", 0.1385, 0.8615, 0.7388], ["F", "9b", 0.1697, 0.8303, 0.9117], ["F", "9b", 0.1724, 0.8276, 0.3246], ["F", "9b", 0.1914, 0.8086, 0.4918]], "relaxed_in": "r²SCAN+U (U = 1.7 eV on Mn)", "starting_structure": "a guess, made by putting other elements into another crystal's structure, and relaxing or resizing it with learned potentials"}, "values": {"magnetic_order": "ferrimagnetic", "kind_of_order_is_decided_in_this_method": true, "net_moment_μB_per_formula_unit": 0.0, "site_moments_μB": {"Mn1": 4.3, "Mn2": -4.23}, "list_of_orders": [{"order": "the ground state's order (spins opposed in all of the Mn1–Mn2 pairs at 4.24 Å and all at 8.48 Å)", "energy_meV_per_magnetic_atom": -12.9}, {"order": "spins opposed in all of the Mn1–Mn2 pairs at 4.24 Å and none at 8.48 Å", "energy_meV_per_magnetic_atom": -12.9}, {"order": "spins opposed in 2/3 of the Mn1–Mn2 pairs at 4.24 Å and 1/3 at 8.48 Å", "energy_meV_per_magnetic_atom": -8.8}, {"order": "spins opposed in 2/3 of the Mn1–Mn2 pairs at 4.24 Å and 2/3 at 8.48 Å", "energy_meV_per_magnetic_atom": -8.8}, {"order": "parallel spins", "energy_meV_per_magnetic_atom": 0}]}, "ground_state": {"method": "r²SCAN+U", "program": "dft", "energy_above_hull_meV_per_atom": 0}, "notes_on_the_results": {"notes": ["By their coarse meshes of k-points, the list's energies can be several meV off.", "Spins are opposed in all of the Mn1–Mn2 pairs at 4.24 Å. The pairs that F bridges at over 140° are Mn–F–Mn at 4.24 Å (174°), all opposed.", "This is the lowest state found from eight collinear starts. The list's distances and energies, per Mn, are from rougher runs with fewer k-points, on the structure relaxed from parallel spins. With the full k-points, and relaxed only where that promised a gain, this state lies 12.9 meV per Mn below parallel spins. Relaxing this order promised next to no gain, so its structure is the one to which the parallel start relaxed. The list leaves out further states, from −4.5 up."]}}